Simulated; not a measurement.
{"formula": "Mo3Ge", "space_group": "Pm-3n", "property": "dilute substitutional solute", "of": {"solute": "Ga"}, "method": {"name": "r²SCAN supercell, relaxed in a fixed cell and corrected for its strain", "program": "dft", "known_error": "In pure non-magnetic metals, plain r²SCAN missed 22 measured heats of solution by 0.13 eV on average and up to 0.5, 32 changes of volume by 0.6 Å³ and up to 3.8, with transition metals' the worst, and 18 bindings with a vacancy by 0.07 eV and up to 0.2, and all three heats at saturation were 0.3 to 0.7 eV too high; no compound was checked."}, "notes": ["One atom of Ga took the place of one of Ge or Mo in a supercell of 64 atoms that repeats every 9.9 Å, and the atoms were relaxed in the fixed cell. Each of two unlike sites was calculated."], "values": {"replaces": "Ge", "heat_of_solution_from_its_element_eV": -0.84, "chemical_potential_of_the_replaced_atom_for_that_heat_from_its_element_eV": -0.62, "heat_of_solution_at_saturation_eV": -0.01, "change_of_volume_Å3_per_solute_atom": 0.1, "strongest_binding_with_a_neighbouring_vacancy_that_is_not_rare_at_that_chemical_potential_eV": -0.21, "that_vacancy_is_of": "Mo"}, "structure": {"cell": {"a": 4.934}, "sites": [["Mo", "6c", 0.25, 0, 0.5], ["Ge", "2a", 0, 0, 0]], "relaxed_in": "r²SCAN", "starting_structure": "a calculated one from the Materials Project"}, "ground_state": {"method": "r²SCAN", "program": "dft", "energy_above_hull_meV_per_atom": 0, "magnetic_order": "none"}, "notes_on_the_results": {"notes": ["Its heat of solution on Ge is −0.84 eV, counted from α-Ga (space group Cmce), so dissolving it gives off heat. That is for the growth of the host that favours the solute most, with a chemical potential, counted from the element at 0 K, of −0.62 eV for Ge, in equilibrium with elemental Mo. The heat would be 1.39 eV on Mo, in the growth that favours each. So those differences needn't be site preferences. The Ga prefers the site of Ge to that of Mo by 2.39 eV where the host is grown poorest in Ge, and the site of Ge to that of Mo by 1.74 eV where it is poorest in Mo. At saturation the heat on Ge is −0.01 eV, with chemical potentials, counted from the elements at 0 K, of −0.34 eV for Ga and −0.14 eV for Ge, in equilibrium with solid Mo₆GaGe from OQMD. That heat depends on how stable solid Mo₆GaGe really is, for which only a predicted structure was used. With little or no cost even then, it may dissolve far beyond the dilute limit, or form a compound that isn't listed.", "With the Ga on Ge, relaxing moves the nearest atoms: 12 Mo by under 0.01 Å. The Ga stays on the site, and as nearest neighbours has 12 Mo at 2.76 Å. By the cell's stress and the host's bulk modulus, each atom of Ga would hardly change the crystal's volume, by 0.1 Å³. This state has no moments, and no run started with one on the solute.", "On Mo the Ga would change the volume by +1.1 Å³, and has 2 Mo at 2.46 Å and 4 Ge at 2.76 Å.", "Its binding energy with a vacancy of Mo at 2.76 Å is −0.21 eV, so they repel. There the Ga, which is on Ge, moves 0.09 Å towards the empty site. With other neighbours it is −0.06 eV for Ge at 4.27 Å. Each is counted from the solute and the vacancy in cells of their own, with every cell corrected for its strain. A lone vacancy takes 1.90 eV on Mo and 2.34 eV on Ge, in the growth for which the heat of solution is given. A kind that takes over 0.3 eV more than the cheapest is rare, and its binding doesn't count.", "No site between the atoms was calculated. Each cell was relaxed again after the Ga, or a lone vacancy's neighbour, had been pushed 0.3 Å off its place, so that no symmetry could hold it. That gained no more than 0.02 eV. A lower form may still have been missed. Zero-point motion and the entropy of vibrations are left out."]}, "run_times": {"this_property": ["Choice of a supercell: 2 s on 16 vCPUs (AMD EPYC).", "r²SCAN single point, 3 runs (8 atoms, 2,048 k-points): 11 to 15 s each on 4 vCPUs, summing to 41 s.", "r²SCAN single point, 12 runs: from 21 s (64 atoms, 3×3×3 k-mesh, spin-polarised) to 6.0 min (63 atoms, 256 k-points) on 16 vCPUs (AMD EPYC), summing to 24 min.", "r²SCAN relaxation in a fixed cell, 18 runs (3×3×3 k-mesh): from 14 s to 2.2 min (both of those: 63 atoms, 5 steps) on 16 vCPUs (AMD EPYC), summing to 19 min.", "Together these used 12 vCPU-hours.", "Its runs, timed or not, include those on the perfect crystal, but not any shared ones behind its elements' energies and its competing phases."]}}